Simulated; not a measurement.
{"formula": "HgCd2Se3", "space_group": "Cc", "property": "Seebeck coefficient against doping and temperature", "of": {"carriers": "electrons"}, "method": {"name": "Boltzmann equation at a constant relaxation time, on r²SCAN's bands with spin–orbit coupling and without rVV10", "program": "The DFT code and BoltzTraP2 26.3.1", "known_error": "In our tests on 18 doped crystals with gaps under 1 eV in r²SCAN, it missed 76 measured coefficients by 24 μV/K in the median, and nine in ten by under 100."}, "notes": ["BoltzTraP2 interpolated the bands from 277 k-points that symmetry leaves distinct, and misses further points near the edges by about 1 meV.", "The undoped values hang on the gap, and the coefficient above all on the assumption that electrons and holes have the same relaxation time. At 300 K they hold only for a perfect crystal, since a real one's defects can outnumber so few carriers.", "Each mass is that of one parabolic band with as many electrons and the same conductivity or Seebeck coefficient. Those are of the electrons alone, and count the undoped crystal's own among them.", "The values without an axis are for grains of all orientations side by side. In so low a symmetry the axes are the conductivity's principal ones, which are found anew at each doping and temperature.", "While one sign of carrier conducts, the coefficient depends on how the relaxation time changes with energy, and not on its length. The second set of values has scattering in proportion to the density of states, which in doped crystals missed measurements by more, nearly always falling short, and sometimes had the wrong sign.", "The highest power factor is sought among the dopings of 10¹⁷ to 10²¹ per cm³ that give the coefficient the carriers' own sign, and leave the Fermi level within 0.5 eV of the gap.", "Doping only moves the Fermi level in the static crystal's bands, which is crude at 10²¹ per cm³. Phonon drag and polarons are left out, and whether the crystal can be so doped or so heated isn't calculated.", "The remaining notes are on the crystal's structure and ground state.", "With spin–orbit coupling a gap in r²SCAN+rVV10 is usually too narrow, so it needn't be nearer the real one than the gap without."], "caution": "Some of these results are doubtful; see the notes after them.", "structure": {"cell": {"a": 7.488, "b": 12.97, "c": 7.495, "beta": 109.52}, "sites": [["Hg", "4a", 0, 0.0839, 0], ["Cd", "4a", 0.0005, 0.25, 0.5007], ["Cd", "4a", 0.4986, 0.083, 0.5007], ["Se", "4a", 0.3732, 0.4159, 0.1234], ["Se", "4a", 0.3744, 0.2486, 0.627], ["Se", "4a", 0.3773, 0.0836, 0.127]], "relaxed_in": "r²SCAN+rVV10", "starting_structure": "a calculated one from the Alexandria database"}, "values": {"net_doping_per_cm3": [1e+18, 1e+19, 1e+20, 1e+21], "seebeck_coefficient_microvolt_per_K": {"300 K": [-138, -46, null, null], "600 K": [-220, -92, null, null], "900 K": [-184, -132, null, null]}, "seebeck_coefficient_with_scattering_by_density_of_states_microvolt_per_K": {"300 K": [-82, -10, null, null], "600 K": [-151, -29, null, null], "900 K": [-150, -55, null, null]}, "seebeck_coefficient_by_axis_microvolt_per_K": {"best conducting": {"300 K": [-138, -47, null, null], "600 K": [-220, -92, null, null], "900 K": [-183, -132, null, null]}, "second": {"300 K": [-138, -46, null, null], "600 K": [-220, -92, null, null], "900 K": [-184, -132, null, null]}, "third": {"300 K": [-138, -46, null, null], "600 K": [-220, -92, null, null], "900 K": [-186, -132, null, null]}}, "conductivity_over_relaxation_time_1e18_per_ohm_m_s": {"300 K": [0.43, 2.8, null, null], "600 K": [0.38, 2.7, null, null], "900 K": [0.67, 2.5, null, null]}, "conductivity_over_relaxation_time_by_axis_1e18_per_ohm_m_s": {"best conducting": {"300 K": [0.43, 2.9, null, null], "600 K": [0.38, 2.7, null, null], "900 K": [0.68, 2.5, null, null]}, "second": {"300 K": [0.43, 2.8, null, null], "600 K": [0.38, 2.7, null, null], "900 K": [0.67, 2.5, null, null]}, "third": {"300 K": [0.42, 2.8, null, null], "600 K": [0.38, 2.7, null, null], "900 K": [0.67, 2.5, null, null]}}, "undoped_seebeck_coefficient_microvolt_per_K": {"300 K": -517, "600 K": -253, "900 K": -169}, "undoped_seebeck_coefficient_with_scattering_by_density_of_states_microvolt_per_K": {"300 K": -575, "600 K": -267, "900 K": -171}, "undoped_seebeck_coefficient_by_axis_microvolt_per_K": {"best conducting": {"300 K": -513, "600 K": -251, "900 K": -168}, "second": {"300 K": -518, "600 K": -253, "900 K": -169}, "third": {"300 K": -521, "600 K": -255, "900 K": -172}}, "undoped_conductivity_over_relaxation_time_1e18_per_ohm_m_s": {"300 K": 0.001, "600 K": 0.098, "900 K": 0.54}, "undoped_conductivity_over_relaxation_time_by_axis_1e18_per_ohm_m_s": {"best conducting": {"300 K": 0.001, "600 K": 0.1, "900 K": 0.54}, "second": {"300 K": 0.001, "600 K": 0.098, "900 K": 0.53}, "third": {"300 K": 0.001, "600 K": 0.097, "900 K": 0.53}}, "undoped_carriers_of_each_sign_per_cm3": {"300 K": 2000000000000000.0, "600 K": 2.4e+17, "900 K": 1.6e+18}, "fermi_level_above_the_conduction_band_bottom_eV": {"300 K": [0.06, 0.23, null, null], "600 K": [0.02, 0.22, null, null], "900 K": [0.01, 0.19, null, null]}, "conductivity_mass_in_electron_masses": {"300 K": [0.066, 0.099, null, null], "600 K": [0.078, 0.1, null, null], "900 K": [0.095, 0.11, null, null]}, "seebeck_mass_in_electron_masses": {"300 K": [0.054, 0.072, null, null], "600 K": [0.061, 0.076, null, null], "900 K": [0.07, 0.081, null, null]}, "highest_power_factor_over_relaxation_time_1e10_W_per_m_K2_s": {"300 K": 0.82, "600 K": 2.3, "900 K": 4.5}, "doping_at_that_power_factor_per_cm3": {"300 K": 1e+18, "600 K": 5e+18, "900 K": 2e+19}, "seebeck_coefficient_at_that_power_factor_microvolt_per_K": {"300 K": -132, "600 K": -123, "900 K": -106}, "gap_of_these_bands_eV": 0.37}, "ground_state": {"method": "r²SCAN+rVV10", "program": "dft", "energy_above_hull_meV_per_atom": 12, "magnetic_order": "none"}, "notes_on_the_results": {"notes": ["The undoped crystal's own electrons and holes change the coefficient by 10 μV/K or more up to 10¹⁸ per cm³ at 900 K, and the second set's often at heavier doping and lower temperature too. Those values hang on the gap, and on giving electrons and holes the same relaxation time. r²SCAN usually makes a gap too narrow. HSE06 gives these bands a gap of 0.81 eV.", "The bands have a gap of 0.37 eV, against a gap of 0.48 eV without spin–orbit coupling.", "Within 0.3 eV of their bottom, the conduction bands have minima at Γ (one valley).", "A null Seebeck coefficient at one doping is where the Fermi level would lie over 0.5 eV beyond the gap, which wasn't calculated.", "The remaining notes are on the crystal's structure and ground state.", "In r²SCAN+rVV10, a gap as narrow as this crystal's is often half the real one, or less."]}, "run_times": {"this_property": ["r²SCAN single point, 2 runs (12 atoms): 16 s (3×3×3 k-mesh) and 46 s (5×5×5 k-mesh) on 4 vCPUs (AMD EPYC).", "r²SCAN single point with band energies (12 atoms, 84 k-points, bands at 136 k-points): 34 s on 16 vCPUs (AMD EPYC).", "r²SCAN single point with band energies (12 atoms, 84 k-points, bands at 5 k-points): 34 s on 4 vCPUs (AMD EPYC).", "r²SCAN+SOC single point with band energies, 4 runs (12 atoms, 63 k-points): from 43 s (bands at 19 k-points) to 1.9 min (bands at 144 k-points) on 16 vCPUs (AMD EPYC), summing to 5.2 min.", "BoltzTraP2, band interpolation and Boltzmann transport (12 atoms, 14 bands, 277 irreducible k-points): 21 s on 4 vCPUs (AMD EPYC).", "BoltzTraP2, band interpolation and search for valleys (12 atoms, 14 bands, 277 irreducible k-points): 16 s on 4 vCPUs (AMD EPYC).", "Together these used 1.7 vCPU-hours."]}}